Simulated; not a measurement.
{"formula": "Mg2Pd", "space_group": "Fd-3m", "property": "phonon spectrum", "method": {"name": "harmonic phonons by finite displacements in r²SCAN", "program": "The DFT code for the forces and phonopy 4.13 for the interpolation, with our own scripts for the force constants and sums", "known_error": "In our tests on crystals that r²SCAN makes metals without moments, the entropy at 298 K was typically 2% from the measured one and at worst 13% too low (13 crystals), the highest optical frequency at Γ, without any longitudinal shift, typically 4% and at worst 14% (14), and the zone's boundary wasn't tested."}, "notes": ["The force constants are from frozen waves at 3 distinct wavevectors, on a superlattice that is at least 17 Å across.", "The electrons are smeared by 0.15 eV, which weakens any anomaly that comes from the Fermi surface.", "The sums over the modes are given whether or not the crystal survives to each temperature, and leave out anharmonicity, thermal expansion and the electrons' part.", "The k-points can move a metal's low modes far: in our tests a denser mesh raised one by half in one metal, and made a large imaginary one real in another.", "An instability that the Fermi surface causes between the calculated wavevectors could be missed, as could a weak one to a uniform strain.", "The Debye temperature is that of a Debye spectrum with the same mean frequency, and can lie far from the usual one, which rests on the sound waves.", "The dispersion's lines are in the reciprocal axes of the conventional cell, and run from Γ up to the wave that doubles the primitive cell. A point with * is interpolated, which is least sure for the lowest branches, and can make a real mode imaginary."], "structure": {"origin_choice": 2, "cell": {"a": 12.027}, "sites": [["Mg", "16c", 0, 0, 0], ["Mg", "48f", 0.4307, 0.125, 0.125], ["Pd", "32e", 0.2164, 0.2164, 0.2164]], "relaxed_in": "r²SCAN", "starting_structure": "a calculated one from the Materials Project"}, "values": {"has_imaginary_modes": false, "highest_frequency_cm-1": 314, "optical_frequencies_at_gamma_cm-1": [79, 79, 79, 81, 81, 89, 89, 89, 91, 98, 98, 98, 106, 106, 106, 108, 108, 113, 115, 115, 115, 138, 138, 138, 141, 141, 141, 146, 146, 158, 158, 176, 176, 176, 182, 182, 182, 196, 196, 196, 207, 210, 210, 210, 213, 235, 235, 235, 244, 244, 244, 249, 249, 249, 272, 272, 286, 286, 286, 297, 297, 297, 300, 300, 300, 304, 304, 304, 305], "frequencies_at_zone_boundary_cm-1": {"L": [52, 52, 68, 68, 73, 73, 77, 81, 90, 90, 96, 97, 98, 102, 102, 102, 102, 105, 105, 105, 105, 108, 116, 116, 132, 132, 136, 138, 146, 146, 155, 155, 163, 163, 167, 167, 171, 174, 174, 178, 186, 199, 200, 200, 207, 218, 220, 221, 221, 235, 235, 242, 242, 243, 243, 255, 262, 269, 275, 275, 280, 280, 298, 298, 299, 299, 299, 299, 302, 310, 310, 311], "X": [52, 52, 65, 65, 82, 82, 82, 82, 93, 93, 94, 94, 97, 97, 105, 105, 106, 106, 106, 106, 108, 108, 114, 114, 125, 125, 148, 148, 153, 153, 156, 156, 166, 166, 166, 166, 174, 174, 177, 177, 183, 183, 200, 200, 211, 211, 225, 225, 227, 227, 231, 231, 250, 250, 252, 252, 258, 258, 272, 272, 290, 290, 293, 293, 298, 298, 300, 300, 304, 304, 314, 314]}, "dispersion_cm-1": {"(ζ, 0, 0)": {"ζ = 0": [0, 0, 0, 79, 79, 79, 81, 81, 89, 89, 89, 91, 98, 98, 98, 106, 106, 106, 108, 108, 113, 115, 115, 115, 138, 138, 138, 141, 141, 141, 146, 146, 158, 158, 176, 176, 176, 182, 182, 182, 196, 196, 196, 207, 210, 210, 210, 213, 235, 235, 235, 244, 244, 244, 249, 249, 249, 273, 273, 286, 286, 286, 297, 297, 297, 300, 300, 300, 304, 304, 304, 305], "ζ = 1/2*": [32, 32, 64, 73, 73, 77, 82, 86, 88, 88, 90, 97, 97, 98, 101, 103, 105, 105, 105, 107, 110, 114, 114, 115, 128, 128, 143, 144, 148, 148, 152, 153, 154, 155, 169, 170, 170, 179, 179, 196, 196, 197, 197, 198, 199, 214, 218, 218, 230, 230, 230, 239, 246, 246, 252, 255, 255, 267, 276, 276, 278, 288, 297, 298, 298, 299, 300, 303, 303, 303, 310, 310], "ζ = 1": [52, 52, 65, 65, 82, 82, 82, 82, 93, 93, 94, 94, 97, 97, 105, 105, 106, 106, 106, 106, 108, 108, 114, 114, 125, 125, 148, 148, 153, 153, 156, 156, 166, 166, 166, 166, 174, 174, 177, 177, 183, 183, 200, 200, 211, 211, 225, 225, 227, 227, 231, 231, 250, 250, 252, 252, 258, 258, 272, 272, 290, 290, 293, 293, 298, 298, 300, 300, 304, 304, 314, 314]}, "(ζ, ζ, 0)": {"ζ = 0": [0, 0, 0, 79, 79, 79, 81, 81, 89, 89, 89, 91, 98, 98, 98, 106, 106, 106, 108, 108, 113, 115, 115, 115, 138, 138, 138, 141, 141, 141, 146, 146, 158, 158, 176, 176, 176, 182, 182, 182, 196, 196, 196, 207, 210, 210, 210, 213, 235, 235, 235, 244, 244, 244, 249, 249, 249, 273, 273, 286, 286, 286, 297, 297, 297, 300, 300, 300, 304, 304, 304, 305], "ζ = 1/2*": [41, 50, 70, 72, 73, 75, 81, 82, 88, 90, 92, 95, 99, 101, 102, 103, 103, 104, 105, 105, 107, 113, 113, 116, 127, 130, 143, 143, 147, 150, 153, 154, 159, 163, 166, 167, 169, 175, 180, 190, 190, 191, 194, 203, 204, 218, 221, 221, 223, 228, 237, 238, 240, 247, 251, 255, 257, 268, 272, 273, 283, 286, 296, 297, 298, 298, 299, 300, 306, 308, 310, 311], "ζ = 1": [52, 52, 65, 65, 82, 82, 82, 82, 93, 93, 94, 94, 97, 97, 105, 105, 106, 106, 106, 106, 108, 108, 114, 114, 125, 125, 148, 148, 153, 153, 156, 156, 166, 166, 166, 166, 174, 174, 177, 177, 183, 183, 200, 200, 211, 211, 225, 225, 227, 227, 231, 231, 250, 250, 252, 252, 258, 258, 272, 272, 290, 290, 293, 293, 298, 298, 300, 300, 304, 304, 314, 314]}, "(ζ, ζ, ζ)": {"ζ = 0": [0, 0, 0, 79, 79, 79, 81, 81, 89, 89, 89, 91, 98, 98, 98, 106, 106, 106, 108, 108, 113, 115, 115, 115, 138, 138, 138, 141, 141, 141, 146, 146, 158, 158, 176, 176, 176, 182, 182, 182, 196, 196, 196, 207, 210, 210, 210, 213, 235, 235, 235, 244, 244, 244, 249, 249, 249, 273, 273, 286, 286, 286, 297, 297, 297, 300, 300, 300, 304, 304, 304, 305], "ζ = 1/4*": [31, 31, 53, 75, 75, 78, 78, 80, 86, 92, 92, 98, 98, 98, 98, 105, 106, 106, 106, 106, 109, 114, 115, 115, 132, 132, 137, 139, 147, 147, 151, 151, 155, 155, 171, 172, 172, 182, 182, 183, 196, 196, 198, 200, 203, 215, 215, 216, 226, 233, 233, 242, 242, 250, 250, 251, 254, 273, 273, 278, 282, 282, 298, 298, 299, 300, 300, 301, 303, 307, 307, 307], "ζ = 1/2": [52, 52, 68, 68, 73, 73, 77, 81, 90, 90, 96, 97, 98, 102, 102, 102, 102, 105, 105, 105, 105, 108, 116, 116, 132, 132, 136, 138, 146, 146, 155, 155, 163, 163, 167, 167, 171, 174, 174, 178, 186, 199, 200, 200, 207, 218, 220, 221, 221, 235, 235, 242, 242, 243, 243, 255, 262, 269, 275, 275, 280, 280, 298, 298, 299, 299, 299, 299, 302, 310, 310, 311]}}, "density_of_states": {"bin_width_cm-1": 20, "percent_of_modes": [0, 1, 2, 6, 10, 15, 3, 9, 8, 6, 4, 7, 7, 4, 10, 6]}, "mean_frequency_cm-1": 179, "mean_frequency_by_element_cm-1": {"Mg": 218, "Pd": 103}, "debye_temperature_of_the_mean_frequency_K": 344, "widest_gap_cm-1": 9, "branch_groups": [{"branches": 24, "range_cm-1": [0, 116], "kinetic_energy_percent": {"Pd": 90, "Mg": 10}}, {"branches": 48, "range_cm-1": [125, 314], "kinetic_energy_percent": {"Mg": 95}}], "zero_point_energy_meV_per_atom": 33.4, "vibrational_free_energy_meV_per_atom": {"50 K": 33, "100 K": 29, "200 K": 11, "298 K": -17, "600 K": -147, "1000 K": -379}, "vibrational_entropy_J_per_K_mol_atoms": {"50 K": 3.1, "100 K": 10.5, "200 K": 23.3, "298 K": 32.3, "600 K": 49.0, "1000 K": 61.6}, "isochoric_heat_capacity_J_per_K_mol_atoms": {"50 K": 6.6, "100 K": 14.9, "200 K": 21.4, "298 K": 23.2, "600 K": 24.5, "1000 K": 24.8}, "isochoric_specific_heat_at_298_K_J_per_g_K": 0.449, "mean_on_site_force_constant_N_per_m": {"Mg": 74, "Pd": 78}, "rms_displacement_along_one_axis_at_298_K_Å": {"Mg": 0.105, "Pd": 0.099}, "rms_displacement_along_one_axis_at_0_K_Å": {"Mg": 0.06, "Pd": 0.042}}, "ground_state": {"method": "r²SCAN", "program": "dft", "energy_above_hull_meV_per_atom": 0, "magnetic_order": "none"}, "notes_on_the_results": {"notes": ["The zone's boundary is listed only where a wave doubles the cell. The softest mode there has 82% of its kinetic energy on Pd and 18% on Mg, and moves the atoms mostly across the wavevector. Mg moves furthest."]}, "run_times": {"this_property": ["r²SCAN single point (24 atoms, 6×6×6 k-mesh): 58 s on 4 vCPUs (Intel Xeon).", "r²SCAN single point, 21 runs: from 51 s (24 atoms, 6×6×6 k-mesh) to 5.3 min (48 atoms, 108 k-points) on 16 vCPUs, summing to 60 min.", "phonopy, phonon spectrum and thermal properties from given force constants (24 atoms): 2 s on 4 vCPUs (Intel Xeon).", "phonopy, phonon density of states from given force constants (24 atoms): 1 s on 4 vCPUs (Intel Xeon).", "phonopy, phonon dispersion from given force constants (24 atoms): 2 s on 4 vCPUs (Intel Xeon).", "Together these used 16 vCPU-hours."]}}